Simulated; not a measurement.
{"formula": "GeAtBr", "space_group": "P3m1", "property": "relaxed structure and formation energy", "method": {"name": "r²SCAN+rVV10", "program": "our DFT code", "known_error": "On layered crystals in our tests, it missed measured formation enthalpies by 0.08 eV per atom and volumes by 1.9% on average."}, "notes": ["A learned potential took the relaxation's first steps, and DFT finished it. No distortion of lower symmetry was looked for, except any that an order of spins or orbitals brings, so the crystal may be unstable against one.", "The values with spin–orbit coupling rest on a further run, with no atom moved. All the others leave it out. In our tests on six compounds, our DFT code and VASP differed by 0.01 eV per atom on average in the coupling's effect on the formation energy.", "The hull is built from a list of measured and predicted phases of these elements, in the same method. Most of those were relaxed by a learned potential and then loosely by DFT, which in a few left the potential's cell as it was.", "Our list of phases has no other structure of this formula, so none was compared.", "Nearly all the compounds of At from which the hull is built are copies of like elements' compounds, so a missing competing phase is likelier than usual.", "Spin–orbit coupling, left out unless a result names it, is strong in At. In our r²SCAN tests it raised four astatides' formation energies by 0.2 eV per At atom, lowered KAtF₄'s by as much, and narrowed the astatides' gaps by up to 0.9 eV.", "Astatine has no stable isotope, so this crystal is radioactive.", "The gap in r²SCAN+rVV10 is typically 20 to 30% too narrow, by our tests.", "With spin–orbit coupling a gap in r²SCAN+rVV10 is usually too narrow, so it needn't be nearer the real one than the gap without."], "values": {"formation_energy_eV_per_atom": -0.351, "energy_above_hull_meV_per_atom": 15, "band_gap_eV": 1.97, "gap_is_direct": false, "least_direct_gap_eV": 1.99, "density_g_per_cm3": 6.04, "volume_Å3_per_atom": 33.24, "magnetic_order": "none", "formation_energy_with_spin_orbit_eV_per_atom": -0.304, "band_gap_with_spin_orbit_eV": 1.48, "least_direct_gap_with_spin_orbit_eV": 1.51, "dimensions_of_bonding": 2, "is_polar": true, "nearest_neighbours_Å": {"Ge–Br": 2.86, "Ge–At": 3.04}, "neighbours": {"Ge": "3 Br at 2.86 Å and 3 At at 3.04 Å [GeBr₃At₃ octahedron, angles 87 to 94°]", "At": "3 Ge at 3.04 Å", "Br": "3 Ge at 2.86 Å"}, "lowest_mixture_of_other_formulas": [{"formula": "GeAt2", "space_group": "P-3m1", "share_of_atoms": 0.5, "formation_energy_eV_per_atom": -0.168, "structure_is_by_analogy": true}, {"formula": "GeBr2", "space_group": "P2_1/c", "share_of_atoms": 0.5, "formation_energy_eV_per_atom": -0.563, "structure_is_from": "the Materials Project"}], "energy_above_that_mixture_meV_per_atom": 15}, "structure": {"cell": {"a": 4.174, "c": 6.608}, "sites": [["Ge", "1a", 0, 0, 0], ["At", "1b", "1/3", "2/3", 0.2812], ["Br", "1c", "2/3", "1/3", 0.7665]], "relaxed_in": "r²SCAN+rVV10", "before_relaxation": {"source": "a guess, made by putting other elements into another crystal's structure, with its cell estimated from like compounds, by learned potentials and a fit to DFT's volumes", "space_group": "P3m1", "cell": {"a": 4.169, "c": 6.988}, "sites": [["Ge", "1a", 0, 0, 0], ["At", "1b", "1/3", "2/3", 0.2671], ["Br", "1c", "2/3", "1/3", 0.785]]}}, "notes_on_the_results": {"notes": ["Through its 3 Br, Ge shares corners with 6 Ge (Ge–Br–Ge 94°). That count leaves out At.", "The strongest bonds, judged by their lengths, form layers, and the shortest contact between those is At–Br at 4.01 Å.", "The formation energy is relative to diamond Ge, solid At₂ (a calculated form, as the solid has never been made) and solid Br₂.", "The relaxed crystal is itself among the listed phases, one built by analogy with a form of GeIBr.", "No moments survive from a start with parallel spins.", "The band gap is indirect, from a point near k = (0.07, 0.01, 0.47) to A. At their nearest, the two edges' k-points lie 0.14 Å⁻¹ apart. The least direct gap lies at A. Here k is in the reciprocal axes of the conventional cell."]}, "run_times": {"relaxation_and_ground_state": ["The learned potential PET-MAD, first guess at the structure, which DFT may not use (3 atoms): 15 s on 4 vCPUs (AMD EPYC).", "Our DFT code, r²SCAN+rVV10 single point, 2 runs (3 atoms): 6 s (75 k-points) and 24 s (108 k-points, spin-polarised) on 4 vCPUs (AMD EPYC).", "Our DFT code, r²SCAN+rVV10 relaxation, 2 runs (3 atoms): 30 s (450 k-points, 4 steps) and 1.8 min (108 k-points, 17 steps) on 4 vCPUs.", "Our DFT code, r²SCAN+rVV10 single point with band energies, 5 runs (3 atoms, 144 k-points): from 7 s (bands at 15 k-points) to 13 s (bands at 104 k-points) on 4 vCPUs, summing to 46 s.", "Our DFT code, r²SCAN+rVV10+SOC single point with band energies (3 atoms, 75 k-points, bands at 11 k-points): 15 s on 4 vCPUs (AMD EPYC).", "Our DFT code, r²SCAN+rVV10+SOC single point with band energies (3 atoms, 75 k-points, with a search for the band edges over many further k-points): 30 s on 16 vCPUs (Intel Xeon).", "Together these used 24 vCPU-minutes."]}}